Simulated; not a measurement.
{"step": "cyclo[CH(Si)CHCHCHCH]* → (Cp)* + Si*", "abbreviations": {"Cp": "cyclopentadienyl, C5H5"}, "face": "CsCl-type RuSi(110)", "about": "Part of a network of reactions for the thermal atomic layer deposition of RuSi on itself. The slab was cut from the crystal at rev-vdW-DF2's lattice (a = 2.931 Å), and is 6.3 Å thick, with its lowest 50% of atoms held and Ru and Si outermost. In rev-vdW-DF2 it had the lowest surface energy of 8 endings of 5 low-index faces that aren't polar, each in its smallest cell, at chemical potentials midway between those of the film's equilibria with its two neighbouring solids. In rev-vdW-DF2's tests of this slab with Cl, CO and an adatom, a finer k-mesh than the energies' moved an energy of adsorption by up to 0.03 eV (1.5%), a wider cell (where the site was the same) by 0.02 eV (1.1%), and more held layers by 0.04 eV (2.2%), where the percentages are of those energies' mean size. The film is taken to be this form of the crystal, though it may grow in another, or be amorphous.", "method": "Plane-wave PAW DFT in our DFT code. rev-vdW-DF2 made the structures and vibrations, from starts that learned potentials proposed, and r²SCAN+rVV10, optB88-vdW and RPBE are single points on those structures. optB88-vdW is close kin to rev-vdW-DF2, so their agreement shows little, and RPBE has no dispersion, so it binds large fragments too weakly. A star marks what is adsorbed. Each fragment is alone in its cell on a clean face, where a film that grows is crowded and rough. Energies are electronic, with no zero-point energy unless they say so. The slab is Ru32Si32, with its lowest 32 atoms held, in a cell of 0.97 nm² by 22.5 Å, with a dipole correction. Its k-mesh is 2×2 shifted for structures and 3×3 for energies, which are extrapolated from a Gaussian smearing of 0.2 eV. Each energy had a search for lower electronic states. rev-vdW-DF2's also tested for a magnet, and the other methods have spin only where it found one. Wavenumbers are with the slab held still, so by the reduced mass the stretch of a bond to one of its atoms is too low, by up to about half where that atom is much the lighter. Reactants and products are each at their lowest found, and apart, from runs that aren't among those timed here. Atoms count as bonded within 1.22 times the sum of their covalent radii plus 0.1 Å, and hollows of different stacking aren't told apart.", "search": "The learned potential PET-MAD began 18 scans and 40 guesses with the bonds half made, and refined the lowest, which it also tried at 24 other places. Another learned potential climbed from 32 copies of the lowest tops. DFT tried 3 of the lowest paths, and a lower one may exist. Moves between sites and conformers are taken to be faster than the step. One calculator jumped between all these structures, which is the likely cause of any warning on its trajectory's energy.", "known_errors": ["Against 15 barriers of small molecules on Ru, Rh, Ir and NiAl, derived from measurements (three are those of functionals that match molecular beams, one of them RPBE), the mean absolute error was 0.41 eV (46% of the mean size) in rev-vdW-DF2, 0.50 (55%) in r²SCAN+rVV10, 0.35 (39%) in optB88-vdW and 0.16 (18%) in RPBE. On average rev-vdW-DF2 put the 7 from the gas 0.56 eV (77%) too low, the 5 splittings on the surface 0.29 eV (31%) too low and the 3 recombinations 0.28 eV (22%) too high. In rev-vdW-DF2, 29 differences between them of over 0.2 eV (0.87 on average) were 58% off, and 86% had the right sign. So rev-vdW-DF2 missed our pass mark (0.2 eV and 25%, with differences under 50% off and 85% right in sign). RPBE met it. Trends between faces are barely tested. No measured case had a halogen, a precursor or a large ligand, or was on Mo or a silicide.", "A random 162 steps were searched again on PET-MAD alone, about three times as hard and from another seed. In rev-vdW-DF2 its top was over 0.1 eV lower (about 14% of a typical barrier) in 24, and that much higher in 11. Only 10 of the lower ones were converged saddles that lead to the products, and those were at most 0.5 eV lower.", "As a test of the program alone, VASP made r²SCAN+rVV10 single points on the same structures for 1099 steps of smaller fragments without spin. Its barriers differed from our DFT code's by a mean 0.004 eV (0.6% of their mean size), and by at most 0.03."], "outcome": "The top is a saddle that was converged on DFT's forces, with a negative curvature along its mode. DFT relaxations from its two sides gave the structures before and after it. Those could stop at 0.05 eV/Å, so either may be a shelf and no true minimum.", "top_above_the_reactants_eV": {"rev-vdW-DF2": 0.51, "r²SCAN+rVV10": 0.57, "optB88-vdW": 0.53, "RPBE": 0.51, "range": "0.06 eV, 11% of their mean size (0.06 eV without RPBE)"}, "reaction_energy_eV": {"rev-vdW-DF2": 0.34, "r²SCAN+rVV10": 0.42, "optB88-vdW": 0.29, "RPBE": 0.32, "range": "0.13 eV, 38% of their mean size (0.13 eV without RPBE)", "signs": "agree"}, "rates": {"about": "By transition-state theory, at kT/h over the highest in free energy of the top and the two sides, with no tunnelling, diffusion or count of equivalent paths. Where two fragments meet, a constant is per site, and is to be multiplied by both coverages. The adsorbate's atoms vibrate harmonically on a rigid slab, with imaginary modes and those under 50 cm⁻¹ raised to that, which understates the entropy of what is loosely bound.", "°C": [200, 300, 400], "forward": {"rev-vdW-DF2_zero_point_change_to_the_top_eV": -0.03, "rev-vdW-DF2_prefactor_over_the_top_at_300_°C_per_s": "7.7e+12", "log10_rate_constant_per_s": {"rev-vdW-DF2": [7.7, 8.7, 9.3], "r²SCAN+rVV10": [7.1, 8.1, 8.9], "optB88-vdW": [7.5, 8.5, 9.2], "RPBE": [7.7, 8.7, 9.3], "range": [0.6, 0.6, 0.4], "range_without_RPBE": [0.6, 0.6, 0.4]}}, "backward": {"rev-vdW-DF2_zero_point_change_to_the_top_eV": -0.02, "rev-vdW-DF2_prefactor_over_the_top_at_300_°C_per_s": "1.7e+12", "log10_rate_constant_per_s": {"rev-vdW-DF2": [10.7, 11.0, 11.2], "r²SCAN+rVV10": [10.9, 11.1, 11.3], "optB88-vdW": [10.0, 10.4, 10.7], "RPBE": [10.4, 10.7, 11.0], "range": [0.9, 0.7, 0.6], "range_without_RPBE": [0.9, 0.7, 0.6]}}}, "in_rev-vdW-DF2": {"apart": {"cyclo[CH(Si)CHCHCHCH]*": "Si to 2 Ru and 1 Si; C to 1 Ru (×4)", "(Cp)*": "C to 1 Ru (×4); C to 1 Si", "Si*": "Si to 2 Ru and 2 Si"}, "along_the_path": {"before": {"eV_against_the_top_on_the_structures_mesh": -0.5, "parting_Si1–C2_Å": 1.97, "bonded": "Si to 2 Ru and 1 Si; C to 1 Ru (×4)"}, "top": {"eV_against_the_top_on_the_structures_mesh": 0.0, "parting_Si1–C2_Å": 2.43, "bonded": "Si to 2 Ru and 1 Si; C to 1 Si; C to 1 Ru (×4)"}, "after": {"eV_against_the_top_on_the_structures_mesh": -0.08, "parting_Si1–C2_Å": 3.01, "bonded": "Si to 2 Ru and 2 Si; C to 1 Si; C to 1 Ru (×4)"}}, "at_the_top": {"bonds_to_the_slab_Å": {"Si1–Ru(s)": [2.4, 2.4], "Si1–Si(s)": [2.51], "C2–Si(s)": [2.11], "C4–Ru(s)": [2.29], "C6–Ru(s)": [2.31], "C8–Ru(s)": [2.31], "C10–Ru(s)": [2.29]}, "own_bonds_Å": {"C2–C4": 1.51, "C4–C6": 1.42, "C6–C8": 1.48, "C2–C10": 1.51, "C8–C10": 1.42}, "bader_charge_e": -0.22, "bader_charges_e": {"Si1": 0.49, "C2": -0.51, "C4": -0.12, "C6": -0.12, "C8": -0.12, "C10": -0.12}, "work_function_eV": {"clean": 5.14, "with_it": 4.29}, "d_band_centre_of_the_bonded_atoms_when_clean_eV": -1.33, "largest_move_of_a_slab_atom_Å": 0.2, "wavenumbers_cm-1": "40i 140 161 188 219 248 295 336 338 527 569 749 753 790 792 856 904 906 946 948 971 1034 1045 1164 1226 1301 1333 1380 2865 3090 3095 3103 3108", "structure_Å": "Si1 0.00 0.00 1.80; C2 1.95 -1.38 2.26; H3 1.47 -1.04 3.20; C4 3.39 -0.93 2.16; H5 3.70 0.03 2.56; C6 4.22 -2.08 2.12; H7 5.26 -2.10 2.46; C8 3.37 -3.29 2.12; H9 3.73 -4.26 2.46; C10 2.01 -2.88 2.16; H11 1.20 -3.50 2.56; Si(s) 1.58 -1.11 0.20; Ru(s) 0.72 1.30 -0.08; Ru(s) -0.99 -1.11 -0.08; Ru(s) 4.11 -1.15 0.01; Ru(s) 2.45 -3.50 0.01"}}, "run_times": ["a search for a fragment's poses with the learned potential PET-MAD (75 atoms): 180 s on 16 vCPUs (AMD EPYC).", "a search for a step's saddles with the learned potential PET-MAD (75 atoms): 342 s on 16 vCPUs (AMD EPYC).", "rev-vdW-DF2 search for a saddle and its ends in our DFT code, with the learned potential PET-MAD choosing the steps, 2 runs (75 atoms): 154 to 206 s each on 16 vCPUs (AMD EPYC).", "rev-vdW-DF2 relaxation of a slab in our DFT code (64 atoms): 22 s on 16 vCPUs (AMD EPYC).", "rev-vdW-DF2 single point on a slab in our DFT code, with a search for lower electronic states, 3 runs (64 to 75 atoms): 13 to 132 s each on 16 vCPUs (AMD EPYC).", "r²SCAN+rVV10 single point on a slab in our DFT code, with a search for lower electronic states, 2 runs (64 to 75 atoms): 57 to 92 s each on 16 vCPUs (AMD EPYC).", "optB88-vdW single point on a slab in our DFT code, with a search for lower electronic states, 2 runs (64 to 75 atoms): 25 to 27 s each on 16 vCPUs (AMD EPYC).", "RPBE single point on a slab in our DFT code, with a search for lower electronic states, 2 runs (64 to 75 atoms): 15 to 20 s each on 16 vCPUs (AMD EPYC).", "searches for saddles and their ends with a learned potential, and not DFT (75 atoms): 21 s on one shared H100.", "rev-vdW-DF2 force constants of an adsorbate by finite differences in our DFT code, 2 runs (75 atoms): 219 to 251 s each on 16 vCPUs (AMD EPYC)."]}